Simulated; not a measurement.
{"formula": "BaSc2Te4", "space_group": "Cmcm", "property": "orbital make-up of the electronic states", "method": {"name": "r²SCAN+rVV10, with Löwdin's projections of the states", "program": "our DFT code", "known_error": "In our tests on 61 crystals, our DFT code and VASP agreed within 0.05 eV on a centre and 1 point on a share nine times in ten, but another choice of orbitals often changes a share by 10 to 60% of itself, and typically moves a centre by 0.1 eV, or by 0.3 for an early metal's d and 0.7 for a metal's p."}, "notes": ["Our DFT code projects the states on free atoms' orbitals, made orthogonal by Löwdin's method, and our own script averages over energy, so counts and shares are approximate.", "A shell's centre is the mean energy of the middle 80% of its filled states, over all its element's atoms, and its marks are the means around their 10% and 90% points. Its count includes its share of the bonds, so a formally empty shell has one too.", "Energies are from the valence-band top, and states are counted down to −17 eV. A shell may have gaps between its marks, so its centre is a mean and needn't be a level. Weight in a distant band can pull a mark far out, and the centre too.", "The shares of the highest filled and the lowest empty state are means over any states that are degenerate with them. Those within 0.3 eV can differ, since a flatter band nearby can outweigh that state.", "The rest of the states lies in shells that aren't named, such as most elements' outer s, or in no orbital, as between the atoms. Most metals' empty p shells aren't projected on, so their neighbours' counts and shares take in part of that weight.", "The empty d shell of Ba is projected on for the shares, and not for the counts.", "The d shells of Ba and Sc are wide enough to take in part of the neighbours' states, so their weight in the filled states can be too high.", "These states are calculated without spin–orbit coupling, which would split Ba 5p and Te 5p, and could mix or swap the make-up of the band edges.", "The remaining notes are on the crystal's structure and ground state.", "With spin–orbit coupling a gap in r²SCAN+rVV10 is usually too narrow, so it needn't be nearer the real one than the gap without."], "caution": "The crystal's structure or ground state is in some doubt; see the notes after the results.", "values": {"filled_shells": {"Ba 5p": {"electrons_per_atom": 6.0, "centre_eV": -13.31, "lower_mark_eV": -13.5, "upper_mark_eV": -12.5}, "Sc 3d": {"electrons_per_atom": 1.7, "centre_eV": -2.38, "lower_mark_eV": null, "upper_mark_eV": -1.1}, "Te 5s": {"electrons_per_atom": 1.8, "centre_eV": -10.7, "lower_mark_eV": -11.4, "upper_mark_eV": -9.9}, "Te 5p": {"electrons_per_atom": 4.9, "centre_eV": -2.31, "lower_mark_eV": -3.8, "upper_mark_eV": -0.9}}, "shares_within_0.3_eV_of_the_valence_band_top_percent": {"Te 5p": 87, "Sc 3d": 8, "Ba 5d": 2, "the rest": 2}, "shares_within_0.3_eV_of_the_conduction_band_bottom_percent": {"Sc 3d": 74, "Ba 5d": 13, "Te 5p": 5, "Te 5s": 1, "the rest": 7}, "shares_of_the_highest_filled_state_percent": {"Te 5p": 93, "Ba 5d": 2, "Sc 3d": 2, "the rest": 3}, "shares_of_the_lowest_empty_state_percent": {"Sc 3d": 74, "Ba 5d": 18, "Te 5p": 2, "Te 5s": 1, "the rest": 6}}, "structure": {"cell": {"a": 4.333, "b": 14.026, "c": 14.698}, "sites": [["Ba", "4c", 0, 0.1108, 0.25], ["Sc", "8f", 0, 0.3659, 0.0654], ["Te", "4a", 0, 0, 0], ["Te", "4c", 0, 0.4253, 0.25], ["Te", "8f", 0, 0.2668, 0.6083]], "relaxed_in": "r²SCAN+rVV10", "starting_structure": "a calculated one from the Alexandria database"}, "ground_state": {"method": "r²SCAN+rVV10", "program": "our DFT code", "energy_above_hull_meV_per_atom": 44, "magnetic_order": "none"}, "notes_on_the_results": {"notes": ["Part of Sc 3d lies far down, among the s bands, which pull its lower mark down to −6.8 eV, so that isn't given as a value.", "The highest energy at which Ba 5p holds most of the states is −13.08 eV, and the next band begins 1.25 eV above that.", "The remaining notes are on the crystal's structure and ground state.", "The crystal lies 44 meV per atom above another structure of this formula, one from the Materials Project in space group Pnma.", "In r²SCAN+rVV10, a gap as narrow as this crystal's is often half the real one, or less."]}, "run_times": {"this_property": ["Our DFT code, r²SCAN+rVV10 single point with density of states, 2 runs (14 atoms, 147 k-points, 784-point k-mesh for the density of states): 73 to 79 s each on 16 vCPUs (AMD EPYC).", "Of these, the runs added for the analysis of the shells (methods run: r²SCAN+rVV10) used 19 vCPU-minutes.", "Of these, the runs added for the analysis of the band edges (methods run: r²SCAN+rVV10) used 21 vCPU-minutes.", "A calculation may also rest on runs that weren't added for it."]}}